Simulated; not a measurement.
{"formula": "SrSn2Se3", "space_group": "P-3m1", "property": "band gap", "method": {"name": "HSE06, without phonons or spin–orbit coupling, but for the values that name the coupling", "program": "dft", "known_error": "In our tests on 27 semiconductors to which it gave under 1 eV, HSE06 missed the measured gap by 0.2 eV on average."}, "notes": ["The change that spin–orbit coupling makes to the gap is from HSE06 made self-consistent with it.", "In our tests on 16 gaps under 4 eV, HSE06 with the coupling was 0.2 eV narrower than measured on average, and it can be 1 eV narrower in an ionic crystal."], "values": {"band_gap_eV": 0.79, "gap_type": "direct", "valence_top_at": "Γ", "conduction_bottom_at": "Γ", "least_direct_gap_eV": 0.79, "band_gap_with_spin_orbit_eV": 0.73, "least_direct_gap_with_spin_orbit_eV": 0.73}, "structure": {"cell": {"a": 4.311, "c": 10.581}, "sites": [["Sr", "1a", 0, 0, 0], ["Sn", "2d", "1/3", "2/3", 0.3386], ["Se", "1b", 0, 0, 0.5], ["Se", "2d", "1/3", "2/3", 0.8269]], "relaxed_in": "r²SCAN+rVV10", "starting_structure": "a calculated one from the Open Quantum Materials Database"}, "ground_state": {"method": "r²SCAN+rVV10", "program": "dft", "energy_above_hull_meV_per_atom": 71, "band_gap_eV": 0.57, "band_gap_with_spin_orbit_eV": 0.52, "magnetic_order": "none"}, "notes_on_the_results": {"notes": ["The remaining notes are on the crystal's structure and ground state.", "Another structure of this formula, one from Alexandria in space group Immm, lies 15 meV per atom below the crystal."]}, "run_times": {"this_property": ["HSE06 single point with band energies (6 atoms, 144 k-points, bands at 4 k-points): 15 s on 16 vCPUs (AMD EPYC).", "HSE06 single point (6 atoms, 36 k-points): 4 s on 16 vCPUs (AMD EPYC).", "HSE06+SOC single point (6 atoms, 36 k-points): 45 s on 16 vCPUs (Intel Xeon).", "Together these used 17 vCPU-minutes."]}}